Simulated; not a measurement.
{"formula": "GeIrSe", "space_group": "P2_1", "property": "point defect", "of": {"defect": "Cl on Se's site", "site": ["Se", "2a", 0.3368, 0.2591, 0.9382]}, "method": {"name": "r²SCAN supercell at one k-point, searched from several starting structures in PBEsol, corrected for its size, and set against HSE06's band edges", "program": "VASP 6.6.1, with our DFT code for the band edges and the permittivity, and pydefect 0.10.1 for the correction"}, "notes": ["Charges from +1 to −1 were calculated, in a supercell of 72 atoms whose images lie 11.5 Å apart. There, at one mean-value k-point, away from Γ, VASP relaxed twelve defect structures with PBEsol, and then, with r²SCAN, the best at each charge that the defect held. A relaxation stops, often at its first step in the second functional, once it is predicted to gain under 4 meV more in the first or 8 meV in the second, and that gain is counted. One that runs out of steps may have up to 50 meV left. The size correction (after Kumagai and Oba) uses a static permittivity of 24 to 25 by axis. Of two sites it is on the one that is lowest at a charge of +1, by 0.30 eV in PBEsol. Its other charges were started only there, and on another site its levels may differ.", "Cl₂ is taken as no richer than at 1000 K and 1 bar, and all else is at 0 K.", "The remaining notes are on the crystal's structure and ground state.", "With spin–orbit coupling a gap in r²SCAN is usually too narrow, so it needn't be nearer the real one than the gap without."], "caution": "Some of these results are doubtful; see the notes after them.", "structure": {"cell": {"a": 6.167, "b": 6.13, "c": 6.267, "beta": 113.92}, "sites": [["Ge", "2a", 0.1481, 0, 0.1285], ["Ge", "2a", 0.345, 0.494, 0.4279], ["Ir", "2a", 0.2708, 0.139, 0.5432], ["Ir", "2a", 0.2771, 0.64, 0.0442], ["Se", "2a", 0.1539, 0.7529, 0.6243], ["Se", "2a", 0.3368, 0.2591, 0.9382]], "relaxed_in": "r²SCAN", "starting_structure": "a calculated one from the Alexandria database"}, "values": {"host_band_gap_eV": 1.35, "stable_charges": [1, 0, -1], "transition_levels": [{"charges": "+1/0", "above_valence_band_eV": 0.74, "below_conduction_band_eV": 0.61}, {"charges": "0/-1", "above_valence_band_eV": 0.87, "below_conduction_band_eV": 0.48}], "formation_energy_with_fermi_level_at_valence_band_top_eV": {"+1": 0.39, "0": 1.13, "-1": 2.0}, "formation_energy_with_fermi_level_in_mid_gap_eV": 1.06, "growth_for_these_energies": {"favours_the_defect": "most", "chemical_potentials_from_elements_at_0_K_eV": {"Cl": -1.21, "Se": -0.72}, "in_equilibrium_with": ["elemental Ir", "solid Ge₃Ir₂Se₃ from the Materials Project", "solid GeCl₄ from the Materials Project", "solid IrGe from the Materials Project"]}, "unpaired_electrons": {"+1": 0, "0": 1, "-1": 0}, "capture_of_a_carrier": {"charge_before": 0, "captures": "hole", "zero_phonon_line_eV": 0.74, "relaxation_energy_eV": 0.24, "mean_phonon_energy_meV": 23, "huang_rhys_factor": 10.8, "classical_barrier_to_nonradiative_capture_eV": 0.26, "emission_peak_if_radiative_eV": 0.5, "emission_width_at_300_K_eV": 0.27}}, "ground_state": {"method": "r²SCAN", "program": "our DFT code", "energy_above_hull_meV_per_atom": 43, "magnetic_order": "none"}, "notes_on_the_results": {"notes": ["Aligned by the mean electrostatic potential, HSE06's valence-band top lies 0.24 eV below r²SCAN's, and its conduction-band bottom 0.16 eV above r²SCAN's, whose gap is 0.96 eV with the supercell's settings. These values leave out spin–orbit coupling, which narrows the ground state's gap by 0.14 eV. Unless it is said below, a deep level stays put while those edges move, so its depth changes by that edge's shift.", "At a charge of +1, it has 3 Ir at 2.42 to 2.52 Å and 1 Ge at 2.67 Å, where Se had 3 Ir at 2.45 to 2.49 Å and 1 Ge at 2.53 Å. At a charge of 0, with one unpaired electron and 62% of the atoms' spin on two Ir, it has 3 Ir at 2.53 to 2.56 Å and 1 Ge at 2.63 Å, where Se had 3 Ir at 2.45 to 2.49 Å and 1 Ge at 2.53 Å. At a charge of −1, it has 3 Ir at 2.53 to 2.74 Å and 1 Ge at 2.57 Å, where Se had 3 Ir at 2.45 to 2.49 Å and 1 Ge at 2.53 Å.", "These energies put the crystal 2 meV per atom above its competing phases of other formulas, which is within the functional's error, so it is taken as level with them, which narrows the chemical potentials' range or fixes them.", "At a charge of 0 the defect can capture a hole from the valence-band top, which frees 0.74 eV. The atoms then move, by 2.6 amu^½ Å in mass-weighted distance, and give 0.24 eV to phonons, so the emission peaks at 0.50 eV. By the forces that set off that motion, the phonons' mean energy is 23 meV, and so the Huang–Rhys factor is 11. That makes the band 0.18 eV wide at half its height in the cold, and 0.27 eV at 300 K. The two states' parabolas cross 0.26 eV up, which is the classical barrier to capture without light. Any error in HSE06's gap passes into these energies. Stiff modes rule the phonons' mean energy, so the Huang–Rhys factor is a lower bound. In our tests in GaN, this method's emission peaks were 0.15 to 0.9 eV too low.", "The charge 0 is stable by only 0.06 eV, which is within this method's error, so it may not be stable at all. Only the nearest neighbours are listed, so longer bonds may be left out.", "The remaining notes are on the crystal's structure and ground state.", "The crystal lies 43 meV per atom above another structure of this formula, one built by analogy with a form of IrGeAs, in space group P2_1/c.", "At its size, the gap in r²SCAN is typically 20 to 40% too narrow, by our tests, and can be under half the real one."], "on_the_method": {"known_error": "Twenty donors' levels were 0.15 eV from measured ones on average, but the seven deeper than 0.1 eV were 0.4 off and the worst 1.4; formation energies were 0.5 eV off for Schottky and Frenkel pairs, nearly all in halides, and a like calculation of neutral oxygen vacancies was 0.8 eV off."}}, "run_times": {"this_property": ["Our DFT code, r²SCAN single point (12 atoms, 48 k-points): 11 s on 4 vCPUs (AMD EPYC).", "Our DFT code, HSE06 single point with band energies (12 atoms, 72 k-points, bands at 7 k-points): 3.8 min on 16 vCPUs (AMD EPYC).", "Our DFT code, r²SCAN single point with band energies (12 atoms, 96 k-points, bands at 4 k-points): 20 s on 4 vCPUs (AMD EPYC).", "Our DFT code, r²SCAN DFPT Γ-point phonons, permittivity and Born charges with their ground state (12 atoms, 5×5×5 k-mesh, further k-points of its own for the field's response): 2.1 min on 16 vCPUs (AMD EPYC).", "pydefect, finite-size charge corrections, 13 runs: 2 to 4 s each on 4 vCPUs (AMD EPYC), summing to 36 s.", "Its runs, timed or not, include those on the perfect crystal, and any on an element, but not those behind its hull of competing phases."]}}